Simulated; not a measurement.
{"formula": "KHoBeF6", "space_group": "P2_1/m", "property": "core-level binding energy in X-ray photoemission", "of": {"line": "K 2p3/2"}, "method": {"name": "HSE06 without the valence electrons' spin–orbit coupling, with a core electron taken out of one atom in a supercell of 72 atoms, and the valence electrons relaxed (ΔSCF)", "program": "our DFT code", "known_error": "In our tests without moments, this calculation in HSE06 missed 25 measured lines of B to Ti by 0.45 eV on average, mostly on the low side."}, "notes": ["The hole leaves the supercell charged. Our DFT code adds 0.98 eV for its periodic images, with the electrons' permittivity of 2.1 to 2.2 that it gives in r²SCAN.", "Counted from the valence band's top, an energy tells as much of that top as of the atom's charge, and a spectrum that is counted from the Fermi level would lie higher.", "The 4f electrons of Ho are held in the core, so the line is counted from a valence band's top that leaves out their levels, though those may be the real crystal's highest filled ones.", "The energies are the calculation's own, with no measured line to set their scale. In the supercell, our DFT code's search for a lower state of the electrons was off. Satellites, vibrations and surfaces are left out.", "The remaining notes are on the crystal's structure and ground state.", "Ho is calculated as trivalent, with its 4f electrons held in the core, so their moment and levels are left out. Its PAW file is pslibrary's, regenerated with an added f projector that was set by agreement with VASP.", "The gap in r²SCAN is usually too narrow, but the 4f levels that are left out, above all Pr's and Tb's, can really lie inside a wide gap, and make the real one narrower still."], "values": {"binding_energy_from_the_valence_band_top_eV": 287.56, "counted_from": "the valence band's top"}, "structure": {"cell": {"a": 6.29, "b": 5.781, "c": 6.936, "beta": 112.89}, "sites": [["K", "2e", 0.0701, 0.25, 0.2078], ["Ho", "2e", 0.3867, 0.25, 0.8212], ["Be", "2e", 0.7668, 0.25, 0.5357], ["F", "2e", 0.5509, 0.25, 0.5856], ["F", "2e", 0.9878, 0.25, 0.7413], ["F", "4f", 0.2291, 0.5351, 0.5964], ["F", "4f", 0.3202, 0.5019, 0.0377]], "relaxed_in": "r²SCAN", "starting_structure": "a calculated one from the Materials Project"}, "ground_state": {"method": "r²SCAN", "program": "our DFT code", "energy_above_hull_meV_per_atom": 0, "magnetic_order_without_4f_moments": "none"}, "notes_on_the_results": {"notes": ["The same calculation in plain r²SCAN gives 291.30 eV. Part of that difference is the core's own, and alike in all of the element's crystals."]}, "run_times": {"this_property": ["Our DFT code, HSE06 single point (18 atoms, 36 k-points): 94 s on 16 vCPUs (AMD EPYC).", "Our DFT code, r²SCAN DFPT permittivity and Born charges with their ground state (18 atoms, 40 k-points): 77 s on 16 vCPUs (AMD EPYC).", "pydefect, image-charge correction: 2 s on 4 vCPUs (AMD EPYC).", "Our DFT code, HSE06 ΔSCF core-level binding energy from a ground state and a spin-polarised core-hole run (72 atoms, 9 k-points): 17 min on 32 vCPUs (AMD EPYC).", "Our DFT code, r²SCAN single point (18 atoms, 36 k-points): 12 s on 4 vCPUs (AMD EPYC).", "Our DFT code, r²SCAN ΔSCF core-level binding energy from a ground state and a spin-polarised core-hole run (72 atoms, 9 k-points): 96 s on 16 vCPUs (AMD EPYC).", "Together these used 10 vCPU-hours."]}}